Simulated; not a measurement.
{"material": "amorphous Hf₅₅Y₃₆Al₉ oxide", "nominal_atomic_percent": {"Al": 3.24, "Hf": 19.82, "O": 63.96, "Y": 12.97}, "how_its_cells_were_made": "The learned potential PET-MAD-S 1.6 cooled 6 melts of about 99 atoms (starting temperature 4300 to 4500 K) at 95 to 99 K/ps, with its pressure corrected to DFT's, to 45% of their starting temperature, and then to 300 K in a few ps. VASP, in r²SCAN+rVV10 without spin, then relaxed each glass's atoms and volume at 0 K. Springs kept the hot anions from pairing. So fast a quench leaves more disorder than a real glass has, and the composition may really crystallise or unmix.", "cells": 6, "density": {"method": "The volume that VASP's r²SCAN+rVV10 gave after the learned potential's quench.", "known_error": "It was 4% from the measured density (root mean square) in 45 oxide glasses and dense films.", "g_per_cm3": 7.53}, "thermal_conductivity": {"method": "Calculated by the harmonic theory of Allen and Feldman, in r²SCAN+rVV10 without spin, by our plane-wave PAW DFT code. That relaxed each cell's atoms again at its volume, to 0.003 eV/Å, and found its force constants by perturbation theory, at 500 eV and Γ. They were interpolated to 4×4×4 wavevectors, with the long-ranged forces of the Born charges. A mode's diffusivity sums its couplings to the others by the heat flux, and we gave that sum's delta function a Gaussian's standard deviation of 1.1 to 1.2 meV, which is four spacings of the lower half of the modes. The modes have Bose–Einstein statistics, and the structure is frozen at every temperature. Anharmonicity, the long free paths of sound waves, any electrons' heat and a film's interfaces are left out.", "known_error": "It usually reads low, and it failed its check on films. For about 55 bulk oxide glasses at room temperature, it gave a median 0.8 of the measured value, and 0.65 to 1.1 for eight in ten. About a quarter of those were measured as diffusivities, which we multiplied by our own heat capacities. For 19 oxide and nitride films the median was 0.8 too, but that range was 0.5 to 1.6, and it predicted the changes between one laboratory's films no better than assuming none. In–Zn and In–Ga–Zn oxides read 0.45 to 0.75, and no oxide of Hf or Zr could be checked. Other temperatures are nearly unchecked, and the cold values can be much lower still, as Si₃N₄'s was at 100 K.", "numerical_tests": "In tests on three to fourteen oxide cells each, other k-points, a higher cutoff or HSE06 moved the value at 300 K by under 2%. Twice the atoms moved Al₂O₃'s by 2%, and SiO₂'s by −1 ± 8%. VASP's force constants, with our own sum, agreed within 3% in two cells.", "cautions": ["Some of these results are doubtful; see the notes after them."], "at_300_k_w_per_m_k": 0.843, "its_standard_error_over_the_cells": 0.01, "by_cell_at_300_k_w_per_m_k": {"1": 0.821, "2": 0.887, "3": 0.878, "4": 0.805, "5": 0.841, "6": 0.825}, "thermal_diffusivity_at_300_k_mm2_per_s": 0.341, "by_temperature_w_per_m_k": {"100 K": 0.42, "150 K": 0.581, "200 K": 0.699, "250 K": 0.784, "300 K": 0.843, "400 K": 0.916, "500 K": 0.957, "600 K": 0.981}, "notes_on_the_results": {"cautions": ["In cell 3, some interpolated modes away from Γ are imaginary, and are left out."]}}, "minimum_thermal_conductivity": {"method": "Cahill and Pohl's formula, for comparison, with the speeds of sound from Voigt's averages of VASP's r²SCAN+rVV10 elastic constants. For those a learned potential proposed how the ions follow a strain.", "known_error": "For about 75 oxides and nitrides, the value at 300 K was a median 1.0 times the measured one, and 0.7 to 1.6 for eight in ten. Such cells' Young's moduli average about a fifth under the measured ones, so the speeds are probably a tenth low.", "longitudinal_and_transverse_speeds_km_per_s": [4.9, 2.59], "at_300_k_w_per_m_k": 0.92, "at_high_temperature_w_per_m_k": 1.0}, "thermodynamics": {"method": "Our harmonic sums over the same r²SCAN+rVV10 modes of our DFT code, at constant volume.", "known_error": "They weren't checked against measurements. They leave out anharmonicity, expansion, the glass transition and the configurational entropy.", "heat_capacity_j_per_g_k": {"100 K": 0.137, "150 K": 0.206, "200 K": 0.26, "250 K": 0.3, "300 K": 0.328, "400 K": 0.365, "500 K": 0.385, "600 K": 0.398}, "vibrational_entropy_at_300_k_j_per_k_and_mole_of_atoms": 20.3, "zero_point_energy_mev_per_atom": 66.4}, "vibrations": {"method": "Our sums over the same harmonic r²SCAN+rVV10 modes and Allen–Feldman diffusivities of our DFT code, with the cells pooled. A participation ratio is 1 where all atoms share a mode's energy equally.", "known_error": "They weren't checked against measurements. In four cells of various glasses, VASP's wavenumbers agreed within about 5 cm⁻¹ (root mean square). So small a cell describes the lowest band poorly, and overstates a localised mode's participation ratio.", "columns": ["per cent of the modes", "their mean diffusivity in mm²/s", "per cent of the conductivity at 300 K", "their mean participation ratio at Γ", "per cent of the infrared intensity at Γ, by the Born charges of every cell"], "by_wavenumber_per_cm": {"0 to 50": [1.8, 0.849, 5.8, 0.19, 0.2], "50 to 100": [7.6, 0.509, 14.7, 0.24, 1.1], "100 to 150": [10.2, 0.404, 15.4, 0.26, 1.8], "150 to 200": [9.0, 0.353, 11.5, 0.31, 3.8], "200 to 250": [8.3, 0.292, 8.5, 0.35, 7.7], "250 to 300": [7.6, 0.282, 7.1, 0.39, 12.1], "300 to 350": [7.2, 0.299, 6.8, 0.36, 15.5], "350 to 400": [7.5, 0.306, 6.8, 0.35, 13.5], "400 to 450": [7.1, 0.305, 5.9, 0.34, 12.5], "450 to 500": [7.5, 0.283, 5.4, 0.32, 8.9], "500 to 550": [6.5, 0.271, 4.1, 0.31, 7.1], "550 to 600": [5.3, 0.273, 3.0, 0.29, 5.2], "600 to 650": [4.0, 0.274, 2.1, 0.26, 3.6], "650 to 700": [3.6, 0.256, 1.6, 0.24, 2.1], "700 to 750": [3.5, 0.201, 1.1, 0.2, 2.3], "750 to 800": [2.0, 0.112, 0.3, 0.11, 1.2], "800 to 850": [1.2, 0.074, 0.1, 0.07, 1.1], "850 to 900": [0.1, 0.036, 0.0, 0.03, 0.2]}}, "dielectric_response": {"method": "Perturbation theory in r²SCAN+rVV10 by our DFT code, on a shifted 2×2×2 mesh, with the ions' part from the harmonic modes at Γ. One soft mode can dominate that part in a cell, so these are medians over every cell.", "known_error": "These weren't themselves checked against measurements. In 356 oxide cells both constants were a median 2% above those of a method in VASP, whose static constant erred by about 25% against measured oxides. That one was 1.6 to 1.8 times too high for five of nine films with much La or Zr, and only 0.4 to 0.6 of the four highest measured constants, those of Nb₂O₅, SrTa₂O₆, LaLuO₃ and a bismuth borate.", "electronic_dielectric_constant": 4.08, "static_dielectric_constant": 19.3, "mean_born_charges_e": {"Al": 2.83, "Hf": 4.83, "O": -2.42, "Y": 3.86}}, "run_times": ["r²SCAN+rVV10 relaxation, perturbation theory with a field and Allen–Feldman sums in our DFT code, 6 runs (97 to 100 atoms): 667 to 747 s each on 16 vCPUs (AMD EPYC)."]}